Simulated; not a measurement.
{"formula": "TlYBi2O6", "space_group": "R3", "property": "effective masses", "method": {"name": "r²SCAN without spin–orbit coupling or phonons, as the bare bands' conductivity masses, averaged over each edge's carriers at 300 K", "program": "The DFT code and BoltzTraP2 26.3.1", "known_error": "We have no test on bands as narrow as its holes', whose masses depend strongly on the functional, and whose real carriers often hop as small polarons, while in our tests the electrons' masses of 12 semiconductors were 8% off HSE06's."}, "notes": ["A carrier's mass is the harmonic mean over directions.", "The distance to the next band is the least at one k-point, among the states within 0.1 eV of the edge.", "Spin–orbit coupling on its heavy atoms can change the masses markedly.", "Coordinates of k are in the reciprocal axes of the conventional cell.", "The remaining notes are on the crystal's structure and ground state.", "The gap in r²SCAN is typically 20 to 30% too narrow, by our tests."], "values": {"electron_mass_mₑ": 2.3, "electron_masses_by_direction_mₑ": {"in the ab plane": 3.0, "along c": 1.6}, "electron_density_of_states_mass_mₑ": 5.0, "effective_density_of_conduction_states_at_300_K_per_cm3": 2.8e+20, "conduction_bottom_at": "zone-boundary point k = (0, 0.5, 1)", "distance_to_the_next_conduction_band_eV": 1.21, "hole_mass_mₑ": 5.4, "hole_masses_by_direction_mₑ": {"in the ab plane": 4.9, "along c": 6.9}, "hole_density_of_states_mass_mₑ": 5.5, "effective_density_of_valence_states_at_300_K_per_cm3": 3.2e+20, "valence_top_at": "zone-boundary point k = (0, 0, 1.5)", "distance_to_the_next_valence_band_eV": 0.03}, "structure": {"cell": {"a": 6.032, "c": 14.956}, "sites": [["Tl", "3a", 0, 0, 0], ["Y", "3a", 0, 0, 0.4964], ["Bi", "3a", 0, 0, 0.2796], ["Bi", "3a", 0, 0, 0.7843], ["O", "9b", 0.0817, 0.7067, 0.5502], ["O", "9b", 0.0872, 0.3786, 0.0504]], "relaxed_in": "r²SCAN", "starting_structure": "a calculated one from the Alexandria database"}, "ground_state": {"method": "r²SCAN", "program": "dft", "energy_above_hull_meV_per_atom": 62, "magnetic_order": "none"}, "run_times": {"this_property": ["r²SCAN single point with band energies (10 atoms, 4×4×4 k-mesh, bands at 60 k-points): 21 s on 4 vCPUs (Intel Xeon).", "r²SCAN single point with band energies, 4 runs (10 atoms, 4×4×4 k-mesh): from 7 s (bands at 268 k-points) to 36 s (bands at 320 k-points) on 16 vCPUs (Intel Xeon), summing to 80 s.", "BoltzTraP2, band interpolation and Boltzmann transport (10 atoms, 3 bands, 583 irreducible k-points): 13 s on 4 vCPUs (AMD EPYC).", "Together these used 24 vCPU-minutes."]}}